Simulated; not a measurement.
{"material": "amorphous SiO₂/largely crystalline HfO₂ with an oxide layer of 75% Pm and 25% W", "family": "dipole layers between amorphous silica and largely crystalline hafnia", "design": {"dopant": "W", "codopant": "Pm", "share": 75}, "added_cations_1e14_per_cm2": {"Pm": 5.44, "W": 1.81}, "method": "Learned potentials made this structure. NEP89 quenched the two films, and PET-MAD relaxed them, and then, with every mass set to 25 u, melted the middle of the stack at 5000 K, held it at 3200 K for 4.5 ps, cooled it to 1400 K in 9 ps and then to 100 K, and relaxed it. r²SCAN in our DFT code at 500 eV (PAW, Γ point, dipole correction) then relaxed it for up to 12 steps, towards 0.12 eV/Å. Atoms tagged 0 stayed where the potentials put them, and those tagged 2 moved as one body. The undoped stacks' and crystalline oxides' values were calculated beforehand in our DFT code, with the same PAW files. A threshold shift is the vacuum step of a blank, which is the same stack with a layer of HfO₂, less this stack's. The learned potential is poor for open 4f shells, so it melted La in place of Pm, and only the DFT relaxation tells the two apart. There Pm is trivalent, with its 4f electrons held in the core, so their levels are left out of the gap.", "check_against_measurements": "This method missed its check: for six elements, differences between mean shifts were 0.32 V off, where 0.25 was allowed and predicting no change gives 0.44. That supports a large change's direction, and not its size. The other quantities are unchecked. No measured shift was compared for Pm. No measured shift was compared for W.", "limits": "There is no silicon channel, gate metal or fixed charge, and the layer was put at the interface by hand. The potentials have no explicit long-range electrostatics. PET-MAD's energies favour large dipoles more than r²SCAN's do, so it probably exaggerates differences between layers. The slab's free faces can set its gap. The melt's height is fixed by an assumed volume for each oxide, which the added thickness mostly repeats.", "note": "This is one small glass. Its step scatters from glass to glass by 0.6 to 1.2 V, depending on the layer, so only the mean of many is a prediction. A state's shares are as our DFT code divides it among the atoms, and another division would give other shares.", "caution": "Some of these results are doubtful; see the notes after them.", "zero_of_the_shifts": "The blank only adds HfO₂ to HfO₂, which should shift nothing, yet its vacuum step lies 0.26 ± 0.05 V from that of the stack with no layer, for an unknown cause. So the zero of these shifts is unsure by about that much, and those from the blank were mostly more negative than the measured ones.", "threshold_shift_of_all_cells_V": {"mean": -0.418, "standard_error": 0.075, "cells": 128, "mean_from_the_stack_with_no_layer": -0.153}, "r2SCAN": {"vacuum_step_hafnia_less_silica_eV": -0.88, "slab_gap_eV": 3.324, "highest_filled_state_shares": {"O": 0.96, "Si": 0.0, "Hf": 0.04, "Pm": 0.0, "W": 0.0}, "lowest_empty_state_shares": {"O": 0.39, "Si": 0.01, "Hf": 0.0, "Pm": 0.05, "W": 0.54}, "threshold_shift_V": -1.047, "largest_force_left_eV_per_angstrom": 0.717, "dopants": {"Pm": {"effective_coordination_number": 5.93, "oxygen_bond_angstrom": 2.406, "share_of_its_oxygens_on_Si": 0.22, "share_of_its_oxygens_on_Hf": 0.67}, "W": {"effective_coordination_number": 4.82, "oxygen_bond_angstrom": 1.864, "share_of_its_oxygens_on_Si": 0.3, "share_of_its_oxygens_on_Hf": 0.1}}, "Si_O_Si_bridges": 44, "oxygens_on_one_Si": 8, "O_O_bonds": 0}, "structure_from_the_learned_potentials": {"cell_angstrom": [10.5, 10.5, 30.0], "elements": "O O O O Si O O Si Si Si O O Si O O O O Si Si O O O O O Si Si O Si O O O O O Si Si Si O Si Si Si Si O O O O O O Si O O O O O O O O O O Si Si Si O O Si O O Si O O O Si O O O O O Hf O O Hf O O O O Hf O O O O O O O Hf O Hf O Hf O O Hf O O Hf Hf Hf Hf O Hf Hf O O Hf O O Hf O O O O O O Hf Hf O Hf O O O O O Hf Hf Hf O O Hf O Hf O O Hf O O O O O O O O Pm O O Pm O O O Pm Pm O Pm O O W O O W Pm", "tags": "10110100000110001001000101100101011111111000110110010101111011101001000121111222212212211111221112221112111221121212212121112112121222221221122211111111111111111111111", "positions_angstrom": [[3.496, 7.703, 10.959], [8.428, 9.501, 7.505], [1.384, 2.447, 9.585], [4.736, 7.424, 14.591], [6.46, 1.243, 6.029], [8.419, 7.829, 12.038], [7.334, 5.438, 5.746], [0.918, 10.482, 6.543], [5.293, 10.36, 8.274], [8.407, 6.592, 6.204], [3.147, 2.494, 6.112], [3.736, 4.875, 15.074], [7.049, 8.195, 11.291], [2.041, 4.934, 6.082], [6.105, 4.55, 7.996], [6.341, 0.931, 7.621], [5.168, 10.414, 9.871], [0.314, 2.493, 8.356], [7.405, 8.448, 8.201], [2.026, 9.802, 10.25], [0.814, 1.424, 7.265], [8.409, 8.034, 5.374], [5.873, 8.886, 7.812], [4.508, 5.288, 10.12], [0.693, 5.272, 6.95], [5.218, 10.458, 11.48], [5.524, 1.455, 12.007], [3.574, 0.929, 6.157], [9.287, 2.164, 8.749], [5.51, 2.877, 9.866], [3.861, 0.274, 7.633], [3.756, 10.124, 12.09], [2.281, 0.068, 5.645], [0.7, 9.4, 9.387], [3.72, 6.229, 14.205], [9.294, 6.506, 11.754], [7.173, 3.505, 11.892], [0.403, 6.234, 9.662], [9.244, 1.389, 10.176], [7.764, 4.114, 13.278], [2.677, 9.003, 11.509], [7.872, 6.982, 7.696], [10.147, 10.115, 5.594], [5.003, 0.852, 5.359], [6.335, 9.443, 12.024], [0.49, 7.869, 9.887], [0.218, 3.897, 7.614], [6.498, 2.344, 11.042], [1.656, 3.255, 12.336], [9.927, 5.966, 6.179], [1.153, 6.205, 8.177], [6.02, 6.953, 11.34], [7.592, 0.254, 5.368], [1.422, 8.41, 16.49], [3.555, 4.084, 8.123], [7.676, 1.303, 10.571], [3.967, 5.803, 12.647], [8.666, 5.376, 12.764], [0.913, 3.293, 10.906], [6.264, 4.364, 6.364], [4.49, 6.43, 11.255], [10.027, 10.454, 9.944], [9.32, 6.063, 10.167], [4.898, 4.13, 9.036], [9.985, 2.458, 11.208], [6.743, 2.852, 5.914], [3.355, 4.049, 6.497], [0.992, 4.841, 10.358], [0.94, 9.397, 7.747], [4.732, 4.597, 5.808], [8.635, 9.6, 5.896], [7.483, 8.571, 9.791], [4.564, 9.523, 22.826], [9.893, 4.197, 16.969], [6.142, 4.534, 20.424], [3.275, 4.14, 20.972], [9.658, 0.847, 19.171], [7.333, 0.777, 24.586], [2.035, 9.521, 22.62], [0.793, 2.523, 24.208], [7.333, 7.779, 24.597], [3.253, 9.588, 14.934], [7.333, 4.272, 24.592], [4.89, 4.277, 24.634], [5.402, 3.542, 15.573], [4.889, 7.771, 24.637], [4.568, 2.525, 22.821], [8.541, 7.799, 21.013], [6.142, 7.451, 20.184], [0.973, 5.62, 18.514], [0.839, 7.692, 20.233], [6.53, 4.499, 14.207], [6.038, 2.524, 24.214], [9.811, 9.523, 22.829], [4.553, 3.978, 19.305], [6.426, 9.529, 15.568], [7.211, 2.708, 20.533], [4.891, 0.776, 24.637], [7.284, 6.032, 22.636], [6.036, 9.523, 24.218], [1.026, 2.785, 15.328], [2.967, 2.784, 18.728], [7.25, 9.327, 20.476], [0.788, 6.024, 24.21], [1.848, 2.438, 20.482], [1.769, 9.606, 20.508], [0.516, 2.439, 18.796], [3.45, 7.774, 23.105], [6.032, 6.024, 24.218], [8.61, 4.258, 20.977], [0.484, 0.798, 20.771], [8.697, 7.775, 23.119], [5.652, 9.756, 19.406], [7.283, 9.525, 22.632], [7.518, 6.058, 20.526], [4.567, 6.026, 22.818], [10.145, 4.277, 24.639], [4.74, 7.802, 17.227], [2.086, 7.777, 24.584], [3.036, 0.779, 20.978], [9.813, 6.027, 22.824], [9.887, 4.242, 19.107], [4.416, 8.036, 19.269], [8.336, 9.685, 18.825], [3.453, 4.275, 23.102], [5.707, 2.221, 19.356], [4.458, 10.419, 16.951], [2.04, 2.526, 22.62], [2.954, 9.375, 18.895], [2.086, 4.271, 24.577], [1.991, 5.982, 20.398], [3.455, 0.774, 23.103], [8.701, 4.276, 23.117], [10.146, 0.775, 24.637], [9.816, 2.527, 22.825], [0.791, 9.521, 24.21], [0.823, 10.338, 14.768], [8.703, 0.775, 23.114], [2.086, 0.772, 24.574], [3.271, 7.846, 20.991], [9.253, 2.636, 16.019], [2.037, 6.03, 22.624], [10.144, 7.772, 24.641], [7.288, 2.53, 22.631], [9.4, 0.98, 17.049], [0.537, 9.898, 18.703], [1.698, 8.807, 12.763], [10.157, 7.694, 14.642], [8.449, 2.621, 18.966], [0.506, 4.935, 13.788], [4.839, 4.182, 17.34], [0.31, 6.498, 12.24], [2.447, 1.436, 13.823], [7.139, 2.554, 16.164], [0.76, 4.287, 20.637], [8.947, 3.299, 14.062], [10.173, 7.741, 18.265], [2.104, 0.147, 17.136], [8.146, 0.783, 20.869], [2.14, 4.142, 16.994], [2.167, 6.739, 14.429], [4.069, 2.155, 15.154], [1.169, 8.542, 14.66], [3.633, 5.985, 19.138], [8.676, 5.92, 18.906], [4.79, 8.938, 15.818], [6.58, 0.659, 17.589]]}, "structure_after_r2SCAN": {"cell_angstrom": [10.5, 10.5, 30.0], "elements": "O O O O Si O O Si Si Si O O Si O O O O Si Si O O O O O Si Si O Si O O O O O Si Si Si O Si Si Si Si O O O O O O Si O O O O O O O O O O Si Si Si O O Si O O Si O O O Si O O O O O Hf O O Hf O O O O Hf O O O O O O O Hf O Hf O Hf O O Hf O O Hf Hf Hf Hf O Hf Hf O O Hf O O Hf O O O O O O Hf Hf O Hf O O O O O Hf Hf Hf O O Hf O Hf O O Hf O O O O O O O O Pm O O Pm O O O Pm Pm O Pm O O W O O W Pm", "tags": "10110100000110001001000101100101011111111000110110010101111011101001000121111222212212211111221112221112111221121212212121112112121222221221122211111111111111111111111", "positions_angstrom": [[3.719, 7.76, 10.9], [8.428, 9.501, 7.505], [1.354, 2.465, 9.612], [5.104, 6.545, 14.682], [6.46, 1.243, 6.029], [8.504, 7.886, 12.031], [7.334, 5.438, 5.746], [0.918, 10.482, 6.543], [5.293, 10.36, 8.274], [8.407, 6.592, 6.204], [3.147, 2.494, 6.112], [3.733, 4.153, 14.633], [7.113, 8.205, 11.303], [2.041, 4.934, 6.082], [6.105, 4.55, 7.996], [6.341, 0.931, 7.621], [5.158, 10.455, 9.87], [0.314, 2.493, 8.356], [7.405, 8.448, 8.201], [2.025, 9.719, 10.283], [0.814, 1.424, 7.265], [8.409, 8.034, 5.374], [5.873, 8.886, 7.812], [4.584, 5.386, 9.984], [0.693, 5.272, 6.95], [5.225, 10.482, 11.483], [5.59, 1.47, 12.025], [3.574, 0.929, 6.157], [9.287, 2.164, 8.749], [5.497, 2.895, 9.898], [3.861, 0.274, 7.633], [3.746, 10.188, 12.085], [2.281, 0.068, 5.645], [0.701, 9.368, 9.394], [3.895, 5.662, 14.062], [9.274, 6.475, 11.816], [7.361, 3.464, 11.775], [0.357, 6.215, 9.657], [9.244, 1.358, 10.157], [7.803, 4.044, 13.23], [2.793, 8.957, 11.496], [7.872, 6.982, 7.696], [10.147, 10.115, 5.594], [5.003, 0.852, 5.359], [6.318, 9.429, 12.002], [0.445, 7.842, 9.878], [0.218, 3.897, 7.614], [6.549, 2.329, 11.007], [1.561, 3.338, 12.379], [9.927, 5.966, 6.179], [1.153, 6.205, 8.177], [6.158, 6.904, 11.37], [7.592, 0.254, 5.368], [2.153, 8.117, 16.494], [3.555, 4.084, 8.123], [7.666, 1.237, 10.51], [4.068, 5.634, 12.459], [8.517, 5.46, 12.873], [0.852, 3.32, 10.937], [6.264, 4.364, 6.364], [4.623, 6.43, 11.187], [10.041, 10.433, 9.931], [9.288, 6.041, 10.216], [4.898, 4.13, 9.036], [9.965, 2.407, 11.217], [6.743, 2.852, 5.914], [3.355, 4.049, 6.497], [0.951, 4.836, 10.327], [0.94, 9.397, 7.747], [4.732, 4.597, 5.808], [8.635, 9.6, 5.896], [7.496, 8.586, 9.787], [5.28, 9.424, 22.533], [10.355, 4.304, 16.663], [6.836, 4.442, 19.977], [3.975, 4.014, 20.678], [10.388, 0.732, 18.78], [8.049, 0.678, 24.293], [2.751, 9.422, 22.327], [1.509, 2.425, 23.915], [8.049, 7.68, 24.305], [3.886, 8.821, 14.811], [8.049, 4.173, 24.299], [5.606, 4.178, 24.342], [5.519, 3.05, 15.464], [5.606, 7.672, 24.344], [5.284, 2.427, 22.528], [9.28, 7.681, 20.746], [6.821, 7.409, 20.149], [1.671, 5.472, 18.231], [1.572, 7.636, 19.914], [6.457, 4.112, 14.082], [6.754, 2.425, 23.922], [10.528, 9.424, 22.536], [5.155, 3.849, 18.989], [7.099, 8.597, 14.833], [7.888, 2.616, 20.159], [5.607, 0.677, 24.344], [8.0, 5.933, 22.344], [6.753, 9.424, 23.925], [0.985, 2.635, 15.156], [3.594, 2.585, 18.516], [8.031, 9.217, 20.224], [1.504, 5.925, 23.918], [2.484, 2.345, 20.221], [2.536, 9.544, 20.18], [1.113, 2.436, 18.395], [4.166, 7.675, 22.813], [6.748, 5.926, 23.925], [9.282, 4.168, 20.666], [1.17, 0.727, 20.428], [9.413, 7.676, 22.826], [6.454, 9.627, 19.129], [7.999, 9.426, 22.34], [8.181, 5.97, 20.262], [5.283, 5.927, 22.525], [10.861, 4.179, 24.346], [5.801, 7.426, 17.144], [2.802, 7.678, 24.291], [3.74, 0.694, 20.7], [10.529, 5.928, 22.532], [10.521, 4.257, 18.846], [5.187, 7.865, 19.071], [9.156, 9.462, 18.554], [4.169, 4.176, 22.81], [6.392, 2.11, 18.987], [5.457, 9.95, 16.417], [2.756, 2.427, 22.327], [3.819, 9.269, 18.651], [2.802, 4.172, 24.284], [2.684, 5.899, 20.104], [4.171, 0.675, 22.81], [9.417, 4.177, 22.825], [10.862, 0.676, 24.344], [10.532, 2.429, 22.532], [1.508, 9.422, 23.917], [1.601, 10.128, 14.815], [9.419, 0.676, 22.822], [2.802, 0.673, 24.281], [3.954, 7.752, 20.726], [9.47, 2.636, 16.013], [2.753, 5.931, 22.331], [10.86, 7.673, 24.349], [8.004, 2.431, 22.338], [9.666, 0.841, 16.762], [1.35, 9.915, 18.311], [1.939, 8.488, 12.762], [10.691, 7.507, 14.911], [9.088, 2.643, 18.532], [0.394, 5.036, 14.048], [5.074, 4.109, 16.984], [0.271, 6.378, 12.331], [2.37, 1.651, 13.782], [7.307, 2.268, 16.048], [1.43, 4.195, 20.373], [9.023, 3.353, 14.086], [10.89, 7.702, 18.032], [3.182, -0.208, 16.742], [8.866, 0.72, 20.472], [2.472, 3.693, 16.791], [2.432, 6.323, 14.42], [3.873, 1.765, 15.509], [1.772, 8.277, 14.701], [4.37, 5.894, 18.959], [9.38, 5.955, 18.665], [5.553, 8.219, 15.526], [7.287, 0.337, 17.378]]}, "notes_on_the_results": {"known_limit": "Where our DFT code holds a lanthanide's 4f shell in the core, it uses pslibrary's PAW files with an added f projector. That projector was set by agreement with VASP, so a repeat in VASP isn't wholly independent. "}, "run_times": ["melt and quench of 2 cells with the learned potential PET-MAD, 64 runs (167 atoms): 3,200 to 5,192 s each on 4 vCPUs (AMD EPYC, Intel Xeon).", "r²SCAN relaxation in our DFT code, 128 runs (167 atoms): 168 to 844 s each on 16 vCPUs (AMD EPYC, Intel Xeon).", "HSE06 single point in our DFT code, 4 runs (167 atoms): 476 to 1,114 s each on 16 vCPUs (AMD EPYC, Intel Xeon)."]}